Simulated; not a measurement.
{"formula": "AgTeO3", "space_group": "P2_1/m", "property": "dielectric response", "method": {"name": "r²SCAN perturbation theory, at 0 K", "program": "dft", "known_error": "In our tests against measurements, in r²SCAN, electronic permittivities over 5, in transition metals' compounds, were typically 16% too high (12 crystals), and static ones from 20 to 40 were 16% off (20, mostly measured at room temperature)."}, "notes": ["The indices and the reflectance, at normal incidence, hold well below the gap and above the vibrations, and the polarisability is by Clausius and Mossotti's relation. A single permittivity is a mean over directions, and the single index and the reflectance follow from the mean electronic permittivity. The principal indices are listed lowest first, and the birefringence is their spread.", "Tensors have x along a and y in the plane of a and b, and a Born tensor is that of the atom at its site's listed position, with a row for each direction of the field. An element's sites are numbered in the structure's order.", "The listed frequencies are harmonic, at Γ and transverse, with each degenerate set given once. Stability away from Γ wasn't calculated.", "The values leave out spin–orbit coupling.", "The remaining notes are on the crystal's structure and ground state.", "r²SCAN puts Cu's and Ag's filled d levels too high, so such a compound's gap is typically 0.8 to 1.5 eV too narrow, and can close."], "caution": "Some of these results are doubtful; see the notes after them.", "structure": {"cell": {"a": 5.484, "b": 7.414, "c": 6.94, "beta": 101.42}, "sites": [["Ag", "2a", 0, 0, 0], ["Ag", "2e", 0.4301, 0.25, 0.1775], ["Te", "2c", 0, 0, 0.5], ["Te", "2e", 0.5171, 0.25, 0.6816], ["O", "2e", 0.6614, 0.25, 0.9448], ["O", "2e", 0.9021, 0.25, 0.4367], ["O", "4f", 0.2271, 0.0108, 0.3253], ["O", "4f", 0.2626, 0.0639, 0.7224]], "relaxed_in": "r²SCAN", "starting_structure": "a calculated one from the Materials Project"}, "values": {"static_permittivity": 24.8, "electronic_permittivity": 5.05, "ionic_permittivity": 19.8, "refractive_index": 2.25, "principal_refractive_indices": [2.158, 2.29, 2.293], "birefringence": 0.135, "reflectance_below_the_gap": 0.148, "electronic_polarisability_Å3_per_formula_unit": 9.48, "static_permittivity_tensor": [[29.1, 0, -1.07], [0, 36.4, 0], [-1.07, 0, 9.1]], "electronic_permittivity_tensor": [[5.26, 0, 0.03], [0, 5.24, 0], [0.03, 0, 4.66]], "born_charges_e": [{"site": "Ag1", "mean": 1.36, "tensor": [[1.4, -0.37, -0.05], [-0.24, 0.95, -0.24], [0.1, -0.24, 1.74]]}, {"site": "Ag2", "mean": 1.38, "tensor": [[1.31, 0, -0.21], [0, 1.49, 0], [-0.31, 0, 1.34]]}, {"site": "Te1", "mean": 5.68, "tensor": [[6.03, 0.35, 0.57], [-0.47, 6.3, 1.06], [-0.18, 0.5, 4.72]]}, {"site": "Te2", "mean": 4.59, "tensor": [[5.42, 0, -0.38], [0, 5.66, 0], [0.43, 0, 2.7]]}, {"site": "O1", "mean": -1.73, "tensor": [[-1.52, 0, -0.22], [0, -1.3, 0], [-0.06, 0, -2.37]]}, {"site": "O2", "mean": -2.46, "tensor": [[-1.93, 0, -0.01], [0, -4.18, 0], [0.07, 0, -1.26]]}, {"site": "O3", "mean": -2.19, "tensor": [[-2.53, 0.77, 0.39], [0.51, -2.25, -0.18], [0.43, -0.24, -1.79]]}, {"site": "O4", "mean": -2.22, "tensor": [[-2.82, -1.09, -0.24], [-1.27, -2.21, -0.16], [-0.45, -0.31, -1.64]]}], "infrared_active_frequencies_cm-1": [16, 29, 47, 54, 62, 65, 89, 101, 106, 148, 151, 159, 180, 187, 236, 243, 266, 284, 291, 315, 333, 348, 352, 388, 406, 482, 513, 574, 608, 627, 656, 684, 753], "permittivity_that_each_adds": [2.64, 3.93, 0.0, 0.73, 0.51, 0.84, 0.09, 0.27, 1.64, 0.29, 0.35, 1.26, 1.25, 0.18, 1.88, 0.09, 0.04, 0.15, 0.94, 0.42, 0.33, 0.05, 0.23, 0.4, 0.12, 0.18, 0.17, 0.2, 0.3, 0.0, 0.17, 0.11, 0.03], "other_optical_frequencies_cm-1": [53, 54, 81, 107, 124, 143, 164, 184, 209, 250, 277, 305, 327, 337, 386, 412, 462, 496, 552, 557, 578, 675, 749, 760], "highest_polar_longitudinal_frequency_cm-1": 765}, "ground_state": {"method": "r²SCAN", "program": "dft", "energy_above_hull_meV_per_atom": 0, "magnetic_order": "none"}, "notes_on_the_results": {"notes": ["Of the 19.8 that the ions add to the mean permittivity, 3.93 comes from the vibration at 29 cm⁻¹ (kinetic energy 76% Ag and 17% Te), 2.64 from that at 16 cm⁻¹ (88% Ag) and 1.88 from that at 236 cm⁻¹ (66% O and 34% Te). The polar vibrations' mean frequency, weighted by what each adds and taken over inverse squares, is 35 cm⁻¹.", "The lowest optical vibration's kinetic energy is 88% Ag, and the highest one's 99% O.", "The lowest frequency is too near zero to tell whether the crystal would distort, since for such a vibration a real one under 20 cm⁻¹ can't be told from an imaginary one.", "The structure's symmetry forbids piezoelectricity."]}, "run_times": {"this_property": ["r²SCAN DFPT Γ-point phonons, permittivity and Born charges with their ground state (20 atoms, 60 k-points, further k-points of its own for the field's response): 1.9 min on 16 vCPUs (AMD EPYC).", "r²SCAN DFPT Γ-point phonons with their ground state (20 atoms, 224 k-points): 2.6 min on 16 vCPUs (AMD EPYC).", "Together these used 71 vCPU-minutes."]}}